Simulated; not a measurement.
{"formula": "K3La(AsO4)2", "space_group": "P2_1", "property": "surface energy and band edges", "of": {"face": "(1 0 -1)", "termination": "O, with KO2 at 0.23 Å beneath it as cut"}, "method": {"name": "r²SCAN on a slab, with HSE06 for the band edges that are marked so", "program": "dft", "known_error": "In our tests on ten faces, ionisation energies were on average 0.4 eV off in HSE06 and 0.8 in r²SCAN, and up to 1.1 and 1.7 too low (MgO), and seven faces' affinities 0.3 and 0.4 eV off on average, and up to 0.9 and 1.2; the surface energy is untested."}, "notes": ["The band edges are the crystal's own, and leave out the face's states in the gap.", "The cut breaks 27.5 K–O (2.78 to 3.42 Å), 2.7 La–O (2.52 Å) and 1.4 K–As (3.38 Å) bonds per nm², besides 1.4 K–As (3.42 Å) contacts, for the two new faces together.", "The slab is bare and stoichiometric. A learned potential (PET-OMat) chose its cut and starting positions, from which r²SCAN relaxed it, with its middle held. A reconstruction may have been missed.", "The remaining notes are on the crystal's structure and ground state.", "The gap in r²SCAN is typically 20 to 30% too narrow, by our tests."], "values": {"surface_energy_J_per_m2": 0.38, "ionisation_energy_eV": 6.12, "electron_affinity_eV": 1.22, "ionisation_energy_hse06_eV": 6.95, "electron_affinity_hse06_eV": 0.94, "gap_at_face_eV": 4.63, "filled_surface_states_above_valence_top_eV": 0.27, "tensile_surface_stress_averaged_over_directions_N_per_m": 0.6, "outer_atoms_move_out_from_slab_middle_A": {"O": -0.08}}, "structure": {"cell": {"a": 7.618, "b": 5.882, "c": 9.946, "beta": 91.35}, "sites": [["K", "2a", 0.0088, 0, 0.1928], ["K", "2a", 0.1408, 0.5113, 0.407], ["K", "2a", 0.3062, 0.9878, 0.9171], ["La", "2a", 0.4908, 0.484, 0.7089], ["As", "2a", 0.2557, 0.4871, 0.0841], ["As", "2a", 0.301, 0.0143, 0.574], ["O", "2a", 0.0382, 0.4733, 0.0994], ["O", "2a", 0.2095, 0.9923, 0.4178], ["O", "2a", 0.2216, 0.2439, 0.6557], ["O", "2a", 0.2618, 0.7775, 0.6645], ["O", "2a", 0.318, 0.4828, 0.9217], ["O", "2a", 0.3335, 0.7299, 0.1562], ["O", "2a", 0.3504, 0.2623, 0.1649], ["O", "2a", 0.4831, 0.5706, 0.4489]], "relaxed_in": "r²SCAN", "starting_structure": "a calculated one from the Materials Project", "slab": {"atoms": 84, "thickness_A": 18.3, "surface_cell": {"a": 5.88, "b": 12.38, "gamma": 90.0}}}, "ground_state": {"method": "r²SCAN", "program": "dft", "energy_above_hull_meV_per_atom": 0, "magnetic_order": "none"}, "run_times": {"this_property": ["The learned potential PET-OMat, first guess at the structure, which DFT may not use (28 atoms): 11 s on 4 vCPUs (AMD EPYC).", "The learned potential PET-OMat, screening and relaxations of candidate slabs, 4 runs: from 4.3 min (at most 128 atoms, 1 face) to 12 min (at most 128 atoms, 13 faces) on 16 vCPUs, summing to 26 min.", "r²SCAN relaxation in a fixed cell, 6 runs (cell with vacuum): from 26 s (56 atoms, 6 k-points, 5 steps) to 95 s (84 atoms, 6 k-points, 6 steps) on 16 vCPUs, summing to 5.4 min.", "r²SCAN single point, 9 runs: from 11 s (28 atoms, 48 k-points) to 46 s (84 atoms, 12 k-points, cell with vacuum) on 16 vCPUs, summing to 4.3 min.", "r²SCAN single point, 3 runs: from 48 s (28 atoms, 32 k-points) to 75 s (28 atoms, 36 k-points) on 4 vCPUs (Intel Xeon), summing to 3.1 min.", "r²SCAN single point with band energies, 3 runs (84 atoms, cell with vacuum): from 85 s (8 k-points, bands at 18 k-points) to 1.8 min (12 k-points, bands at 22 k-points) on 16 vCPUs (AMD EPYC), summing to 4.8 min.", "r²SCAN single point with band energies, 2 runs (28 atoms, 18 k-points, bands at 1 k-point): 31 s each on 4 vCPUs (Intel Xeon).", "HSE06 single point with band energies (28 atoms, 18 k-points, bands at 1 k-point): 40 s on 16 vCPUs (Intel Xeon).", "HSE06 single point, 3 runs (56 atoms, cell with vacuum): from 49 s (3 k-points) to 88 s (6 k-points) on 16 vCPUs (AMD EPYC), summing to 3.6 min.", "Together these used 12 vCPU-hours.", "These runs were for 3 cuts of its faces together."]}}